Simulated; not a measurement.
{"formula": "CsMnF4", "space_group": "P4/n", "property": "infrared spectrum", "method": {"name": "r²SCAN+U (U = 1.7 eV on Mn), from the harmonic vibrations at Γ and the Born charges, with those charges from Berry phases, and with the electronic permittivity in HSE06", "program": "dft", "known_error": "In our tests of r²SCAN on 200 measured infrared and Raman lines of 41 crystals, half of the frequencies were within 1.6% and nine in ten within 7%, soft ones worst, but no intensity was compared with a measurement; none of those tests was on a magnet."}, "notes": ["In our tests HSE06's electronic permittivity was 5% below the measured one in MnO, and 7 to 25% below PBEsol+U's in four oxides.", "By symmetry, the optical modes are 7Ag + 7Bg + 8Eg, seen in Raman spectra alone; 10Au + 10Eu, seen in infrared spectra alone; and 9Bu, seen in neither.", "Only a few kinds of bond are examined in naming a mode's motion, so it may also stretch others.", "The lines are at their harmonic, transverse frequencies. Stability away from Γ wasn't calculated. Intensities are areas, averaged over directions and for a mole of the formula as it's written. A relative one has the largest as 100, and is null where symmetry forbids the line. Brackets give the direction of the field that is absorbed. Only the main shares of the kinetic energy are given.", "The remaining notes are on the crystal's structure and ground state.", "In our tests on five chlorides and bromides, the gap in r²SCAN with a U was up to 1.5 eV too narrow. We have tested no fluoride, whose gap may be several eV too narrow.", "r²SCAN+U can choose the wrong magnetic order, or give one to a crystal that really has none."], "caution": "Some of these results are doubtful; see the notes after them.", "values": {"infrared_active_lines": 20, "strongest_line_cm-1": 533, "its_intensity_km_per_mol": 550, "total_intensity_km_per_mol": 1600, "highest_polar_longitudinal_frequency_cm-1": 687, "lines": [{"frequency_cm-1": 26, "symmetry": "Bg", "relative_intensity": null, "raman_active": true, "kinetic_energy": "Cs 66%, F 34%"}, {"frequency_cm-1": 41, "symmetry": "Au (∥ c)", "relative_intensity": 0, "raman_active": false, "kinetic_energy": "Cs 94%"}, {"frequency_cm-1": 41, "symmetry": "Eg", "relative_intensity": null, "raman_active": true, "kinetic_energy": "Cs 91%"}, {"frequency_cm-1": 43, "symmetry": "Bg", "relative_intensity": null, "raman_active": true, "kinetic_energy": "F 79%, Cs 21%"}, {"frequency_cm-1": 61, "symmetry": "Ag", "relative_intensity": null, "raman_active": true, "kinetic_energy": "Cs 93%"}, {"frequency_cm-1": 69, "symmetry": "Eu (⊥ c)", "relative_intensity": 7, "raman_active": false, "kinetic_energy": "Cs 55%, F 25%, Mn 19%"}, {"frequency_cm-1": 74, "symmetry": "Eg", "relative_intensity": null, "raman_active": true, "kinetic_energy": "F 74%, Cs 26%"}, {"frequency_cm-1": 76, "symmetry": "Eu (⊥ c)", "relative_intensity": 1, "raman_active": false, "kinetic_energy": "Cs 91%"}, {"frequency_cm-1": 82, "symmetry": "Au (∥ c)", "relative_intensity": 3, "raman_active": false, "kinetic_energy": "F 40%, Mn 31%, Cs 29%"}, {"frequency_cm-1": 82, "symmetry": "Bg", "relative_intensity": null, "raman_active": true, "kinetic_energy": "F 87%"}, {"frequency_cm-1": 83, "symmetry": "Ag", "relative_intensity": null, "raman_active": true, "kinetic_energy": "F 93%"}, {"frequency_cm-1": 86, "symmetry": "Bu", "relative_intensity": null, "raman_active": false, "kinetic_energy": "F 54%, Mn 46%"}, {"frequency_cm-1": 89, "symmetry": "Au (∥ c)", "relative_intensity": 4, "raman_active": false, "kinetic_energy": "F 43%, Mn 32%, Cs 26%"}, {"frequency_cm-1": 92, "symmetry": "Eg", "relative_intensity": null, "raman_active": true, "kinetic_energy": "Cs 81%, F 19%"}, {"frequency_cm-1": 96, "symmetry": "Eu (⊥ c)", "relative_intensity": 0, "raman_active": false, "kinetic_energy": "F 63%, Mn 36%"}, {"frequency_cm-1": 127, "symmetry": "Bu", "relative_intensity": null, "raman_active": false, "kinetic_energy": "F 66%, Mn 34%"}, {"frequency_cm-1": 154, "symmetry": "Eg", "relative_intensity": null, "raman_active": true, "kinetic_energy": "F 100%"}, {"frequency_cm-1": 160, "symmetry": "Ag", "relative_intensity": null, "raman_active": true, "kinetic_energy": "F 100%"}, {"frequency_cm-1": 162, "symmetry": "Bg", "relative_intensity": null, "raman_active": true, "kinetic_energy": "F 100%"}, {"frequency_cm-1": 163, "symmetry": "Au (∥ c)", "relative_intensity": 0, "raman_active": false, "kinetic_energy": "F 86%"}, {"frequency_cm-1": 164, "symmetry": "Eg", "relative_intensity": null, "raman_active": true, "kinetic_energy": "F 99%"}, {"frequency_cm-1": 165, "symmetry": "Eu (⊥ c)", "relative_intensity": 0, "raman_active": false, "kinetic_energy": "F 94%"}, {"frequency_cm-1": 166, "symmetry": "Bu", "relative_intensity": null, "raman_active": false, "kinetic_energy": "F 74%, Mn 26%"}, {"frequency_cm-1": 178, "symmetry": "Eu (⊥ c)", "relative_intensity": 2, "raman_active": false, "kinetic_energy": "F 78%, Mn 21%"}, {"frequency_cm-1": 181, "symmetry": "Au (∥ c)", "relative_intensity": 0, "raman_active": false, "kinetic_energy": "F 79%, Mn 20%"}, {"frequency_cm-1": 186, "symmetry": "Bu", "relative_intensity": null, "raman_active": false, "kinetic_energy": "F 84%, Mn 16%"}, {"frequency_cm-1": 224, "symmetry": "Ag", "relative_intensity": null, "raman_active": true, "kinetic_energy": "F 100%"}, {"frequency_cm-1": 229, "symmetry": "Bu", "relative_intensity": null, "raman_active": false, "kinetic_energy": "F 79%, Mn 21%"}, {"frequency_cm-1": 242, "symmetry": "Eu (⊥ c)", "relative_intensity": 64, "raman_active": false, "kinetic_energy": "F 52%, Mn 48%"}, {"frequency_cm-1": 246, "symmetry": "Au (∥ c)", "relative_intensity": 0, "raman_active": false, "kinetic_energy": "F 61%, Mn 39%"}, {"frequency_cm-1": 253, "symmetry": "Bu", "relative_intensity": null, "raman_active": false, "kinetic_energy": "F 66%, Mn 34%"}, {"frequency_cm-1": 259, "symmetry": "Eu (⊥ c)", "relative_intensity": 9, "raman_active": false, "kinetic_energy": "F 78%, Mn 22%"}, {"frequency_cm-1": 276, "symmetry": "Bg", "relative_intensity": null, "raman_active": true, "kinetic_energy": "F 100%"}, {"frequency_cm-1": 277, "symmetry": "Eg", "relative_intensity": null, "raman_active": true, "kinetic_energy": "F 100%"}, {"frequency_cm-1": 278, "symmetry": "Ag", "relative_intensity": null, "raman_active": true, "kinetic_energy": "F 100%"}, {"frequency_cm-1": 281, "symmetry": "Au (∥ c)", "relative_intensity": 0, "raman_active": false, "kinetic_energy": "F 81%, Mn 19%"}, {"frequency_cm-1": 309, "symmetry": "Eu (⊥ c)", "relative_intensity": 1, "raman_active": false, "kinetic_energy": "F 61%, Mn 39%"}, {"frequency_cm-1": 325, "symmetry": "Au (∥ c)", "relative_intensity": 2, "raman_active": false, "kinetic_energy": "F 65%, Mn 35%", "motion": "stretches Mn–F"}, {"frequency_cm-1": 325, "symmetry": "Bu", "relative_intensity": null, "raman_active": false, "kinetic_energy": "F 64%, Mn 36%", "motion": "stretches Mn–F"}, {"frequency_cm-1": 375, "symmetry": "Ag", "relative_intensity": null, "raman_active": true, "kinetic_energy": "F 100%", "motion": "stretches Mn–F"}, {"frequency_cm-1": 434, "symmetry": "Eg", "relative_intensity": null, "raman_active": true, "kinetic_energy": "F 100%", "motion": "stretches Mn–F"}, {"frequency_cm-1": 455, "symmetry": "Bg", "relative_intensity": null, "raman_active": true, "kinetic_energy": "F 100%", "motion": "stretches Mn–F"}, {"frequency_cm-1": 533, "symmetry": "Eu (⊥ c)", "relative_intensity": 100, "raman_active": false, "kinetic_energy": "F 61%, Mn 39%", "motion": "stretches Mn–F"}, {"frequency_cm-1": 535, "symmetry": "Eg", "relative_intensity": null, "raman_active": true, "kinetic_energy": "F 100%", "motion": "stretches Mn–F"}, {"frequency_cm-1": 539, "symmetry": "Ag", "relative_intensity": null, "raman_active": true, "kinetic_energy": "F 100%", "motion": "stretches Mn–F"}, {"frequency_cm-1": 540, "symmetry": "Au (∥ c)", "relative_intensity": 4, "raman_active": false, "kinetic_energy": "F 58%, Mn 42%", "motion": "stretches Mn–F"}, {"frequency_cm-1": 542, "symmetry": "Bu", "relative_intensity": null, "raman_active": false, "kinetic_energy": "F 58%, Mn 42%", "motion": "stretches Mn–F"}, {"frequency_cm-1": 544, "symmetry": "Bg", "relative_intensity": null, "raman_active": true, "kinetic_energy": "F 100%", "motion": "stretches Mn–F"}, {"frequency_cm-1": 592, "symmetry": "Bu", "relative_intensity": null, "raman_active": false, "kinetic_energy": "F 55%, Mn 45%", "motion": "stretches Mn–F"}, {"frequency_cm-1": 598, "symmetry": "Eu (⊥ c)", "relative_intensity": 2, "raman_active": false, "kinetic_energy": "F 55%, Mn 45%", "motion": "stretches Mn–F"}, {"frequency_cm-1": 605, "symmetry": "Au (∥ c)", "relative_intensity": 90, "raman_active": false, "kinetic_energy": "F 54%, Mn 45%", "motion": "stretches Mn–F"}]}, "structure": {"origin_choice": 2, "cell": {"a": 7.973, "c": 6.333}, "sites": [["Cs", "2a", 0.25, 0.75, 0], ["Cs", "2c", 0.25, 0.25, 0.0574], ["Mn", "4e", 0, 0, 0.5], ["F", "8g", 0.0033, 0.7324, 0.5517], ["F", "8g", 0.0253, 0.4653, 0.784]], "relaxed_in": "r²SCAN+U (U = 1.7 eV on Mn)", "starting_structure": "a calculated one from the Materials Project"}, "ground_state": {"method": "r²SCAN+U", "program": "dft", "energy_above_hull_meV_per_atom": 0, "magnetic_order": "ferromagnetic", "kind_of_order_is_decided_in_this_method": false}, "notes_on_the_results": {"notes": ["The second strongest line, at 605 cm⁻¹, is 90% as strong as the strongest, so a small error could make them change places.", "The Born charges, as means over directions and each element's atoms, are 1.39 for Cs, 3.17 for Mn and −1.14 for F. A line's dipole needn't follow from the mean Born charges, since their principal values run from −2.14 to −0.61 for F.", "The remaining notes are on the crystal's structure and ground state.", "The magnetic order is undecided, since the lowest states are too close to rank with confidence.", "The gap depends on the order: in r²SCAN+U and on the same k-points, another state, with opposed spins and no net moment, has a gap that is 0.09 eV wider."]}, "run_times": {"this_property": ["r²SCAN+U finite-difference Γ-point phonons with their ground state (24 atoms, 48 k-points, spin-polarised): 5.2 min on 16 vCPUs (AMD EPYC).", "r²SCAN+U single point with Berry-phase polarisation, 21 runs (24 atoms, 80 k-points, spin-polarised): 15 to 48 s each on 16 vCPUs (AMD EPYC), summing to 13 min.", "HSE06 single point (24 atoms, 3×3×3 k-mesh, spin-polarised): 3.8 min on 16 vCPUs (AMD EPYC).", "HSE06 DFPT permittivity and Born charges with their ground state (24 atoms, 3×3×3 k-mesh, further k-points of its own for the field's response, spin-polarised): 4.3 min on 32 vCPUs (AMD EPYC).", "Together these used 8.1 vCPU-hours."]}}